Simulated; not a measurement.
{"formula": "Zr4TiFe5", "space_group": "P4/mmm", "property": "relaxed structure and formation energy", "method": {"name": "r²SCAN", "program": "dft", "known_error": "On magnetic metals in our tests, it missed measured formation enthalpies by 0.08 eV per atom and volumes by 2% on average. Its competing phases and elements may have used any of our builds. Put on one zero, their energies agreed within 0.13 meV per atom in nine of ten, but about one magnetic run in fifty ended in another state."}, "notes": ["A learned potential took the relaxation's first steps, and DFT finished it. No distortion of lower symmetry was looked for, except any that an order of spins or orbitals brings, so the crystal may be unstable against one.", "The hull is built from a list of measured and predicted phases of these elements, in the same method. Most of those were relaxed by a learned potential and then loosely by DFT, which in a few left the potential's cell as it was.", "In our tests the cohesive energies of 22 transition metals missed by 0.4 eV per atom on average, and a compound carries its elements' errors in proportion.", "The states at the Fermi level are averaged over about 0.1 eV.", "A label such as Zr1 counts that element's sites, in the structure's order.", "Our list of phases has no other structure of this formula, so none was compared.", "r²SCAN puts the magnetic metals Cr, Fe and Co too low in energy beside many of their compounds, so one that has been made can seem unstable, most of all where that element is among its competing phases. In our tests, the formation energies of CoSb, Co₂P, Zr₂Co, HfCo₂, FeGe, FeSi and Cr₃Si lay about 0.1 to 0.2 eV per atom above measured ones, but those of Pt's alloys with Cr or Fe (CrPt₃, FePt, FePt₃ and Fe₃Pt) lay about as far below.", "r²SCAN can give a metal moments that are too large, or that the real one lacks, and can choose the wrong order."], "values": {"formation_energy_eV_per_atom": -0.044, "energy_above_hull_meV_per_atom": 121, "cohesive_energy_eV_per_atom": 5.12, "band_gap_eV": 0.0, "states_at_fermi_level_per_eV_per_atom": 0.87, "unenhanced_sommerfeld_coefficient_mJ_per_K2_per_mol_of_atoms": 2.05, "density_g_per_cm3": 7.13, "volume_Å3_per_atom": 16.12, "magnetic_order": "ferrimagnetic", "kind_of_order_is_decided_in_this_method": true, "net_moment_μB_per_formula_unit": 4.11, "dimensions_of_bonding": 3, "is_polar": false, "nearest_neighbours_Å": {"Ti–Fe": 2.66, "Zr–Fe": 2.76}, "neighbours": {"Zr1": "8 Fe (4 at 2.76 and 4 at 2.82 Å), 1 Ti at 3.10 Å and 5 Zr (4 at 3.19 and 1 at 3.22 Å)", "Zr2": "8 Fe (4 at 2.77 and 4 at 2.78 Å) and 6 Zr (4 at 3.19, 1 at 3.22 and 1 at 3.23 Å)", "Ti": "8 Fe at 2.66 Å, 2 Zr at 3.10 Å and 4 Ti at 3.19 Å", "Fe1": "8 Zr at 2.77 Å and 6 Fe (4 at 3.19 and 2 at 3.24 Å)", "Fe2": "4 Ti at 2.66 Å, 4 Zr at 2.82 Å and 6 Fe (1 at 2.82, 4 at 3.19 and 1 at 3.28 Å)", "Fe3": "8 Zr (4 at 2.76 and 4 at 2.78 Å) and 6 Fe (4 at 3.19, 1 at 3.24 and 1 at 3.28 Å)"}, "lowest_mixture_of_other_formulas": [{"formula": "ZrFe2", "space_group": "Fd-3m", "share_of_atoms": 0.6, "formation_energy_eV_per_atom": -0.199, "structure_is_from": "the Materials Project"}, {"formula": "TiFe", "space_group": "Pm-3m", "share_of_atoms": 0.2, "formation_energy_eV_per_atom": -0.228, "structure_is_from": "the Materials Project"}, {"formula": "Zr", "share_of_atoms": 0.2}], "energy_above_that_mixture_meV_per_atom": 121}, "structure": {"cell": {"a": 3.188, "c": 15.867}, "sites": [["Zr", "2g", 0, 0, 0.1953], ["Zr", "2g", 0, 0, 0.3982], ["Ti", "1a", 0, 0, 0], ["Fe", "1d", 0.5, 0.5, 0.5], ["Fe", "2h", 0.5, 0.5, 0.089], ["Fe", "2h", 0.5, 0.5, 0.2955]], "relaxed_in": "r²SCAN", "before_relaxation": {"source": "a calculated one from the Alexandria database", "space_group": "P4/mmm", "cell": {"a": 3.129, "c": 15.69}, "sites": [["Zr", "2g", 0, 0, 0.1937], ["Zr", "2g", 0, 0, 0.3979], ["Ti", "1a", 0, 0, 0], ["Fe", "1d", 0.5, 0.5, 0.5], ["Fe", "2h", 0.5, 0.5, 0.0905], ["Fe", "2h", 0.5, 0.5, 0.2957]]}}, "notes_on_the_results": {"notes": ["The formation energy is relative to ω-Zr (lower in r²SCAN than its usual form), ω-Ti (lower in r²SCAN than its usual form) and ferromagnetic bcc Fe."]}, "run_times": {"relaxation_and_ground_state": ["The learned potential PET-OMat, first guess at the structure, which DFT may not use (10 atoms): 8 s on 4 vCPUs (Intel Xeon).", "r²SCAN single point, 2 runs (10 atoms, spin-polarised): 24 s (50 k-points) and 31 s (256 k-points, light settings) on 4 vCPUs.", "r²SCAN single point, 2 runs (20 atoms, 128 k-points, spin-polarised, light settings): 3.3 to 3.5 min each on 16 vCPUs (AMD EPYC).", "r²SCAN relaxation, 7 runs: from 11 s (10 atoms, 256 k-points, 6 steps) to 74 s (20 atoms, 256 k-points, spin-polarised, 4 steps) on 16 vCPUs (AMD EPYC), summing to 5.4 min.", "r²SCAN single point, 23 runs (10 atoms): from 10 s (256 k-points, light settings) to 34 s (512 k-points, spin-polarised) on 4 vCPUs (AMD EPYC), summing to 8.5 min.", "r²SCAN single point, 16 runs (20 atoms, spin-polarised): from 19 s to 58 s (both of those: 128 k-points, light settings) on 16 vCPUs, summing to 8.6 min.", "r²SCAN single point with band energies (10 atoms, 512 k-points, bands at 162 k-points, spin-polarised): 18 s on 16 vCPUs (AMD EPYC).", "Together these used 6.3 vCPU-hours."]}}